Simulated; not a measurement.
{"formula": "NiSO4·H2O", "space_group": "C2/c", "property": "the elastic constants, and the bulk, shear and Young's moduli", "method": {"name": "small strains, starting from the crystal as relaxed in BLYP", "program": "our DFT code", "run_in": "BLYP", "as_run": ["Our DFT code strained the relaxed crystal, in BLYP."], "by_quantity": ["bulk modulus: BLYP, Hill's mean"], "in_general": "The cell is strained slightly along each independent direction, its atoms are relaxed, and the elastic constants are read from the stresses, in the ground state's own method and magnetic order. The moduli are Hill's means for a dense polycrystal at 0 K. They say how a perfect crystal gives at first, and nothing of when it yields or breaks. Our DFT code, VASP or ABINIT gives the forces and stresses, and our own scripts fit the constants to them. Outside our DFT code they also relax the atoms, and they correct VASP's stress for its cutoff."}, "notes": ["Our DFT code strained the relaxed crystal, in BLYP."], "values": {"bulk_modulus_in_GPa": 56, "shear_modulus_in_GPa": 31, "Young's_modulus_in_GPa": 79}, "structure": {"cell": {"a": 6.873, "b": 7.887, "c": 7.606, "beta": 115.82}, "sites": [["Ni", "4c", 0.25, 0.25, 0], ["H", "8f", 0.088, 0.0481, 0.7058], ["S", "4e", 0, 0.4145, 0.25], ["O", "4e", 0, 0.8778, 0.25], ["O", "8f", 0.02, 0.3065, 0.098], ["O", "8f", 0.1997, 0.4745, 0.8411]], "relaxed_in": "BLYP", "starting_structure": "a measured one from the Crystallography Open Database"}, "notes_on_the_results": {"notes": ["Elastic constants in GPa (atoms relaxed under strains of about 1%, x along a and y in the plane of a and b): C₁₁ = 133, C₁₂ = 57.0, C₁₃ = 30.6, C₂₂ = 84.7, C₂₃ = 30.0, C₃₃ = 83.1, C₄₄ = 30.6, C₅₅ = 38.1, C₆₆ = 33.6, C₁₅ = −21.5, C₂₅ = −8.2, C₃₅ = −9.7, C₄₆ = 1.1.", "A polycrystal, by Hill's mean: bulk modulus 55.7 GPa, shear modulus 31.4 GPa, Young's modulus 79.3 GPa, Poisson's ratio 0.26."]}, "run_times": {"this_calculation": ["Our DFT code, BLYP relaxation in a fixed cell for the elastic constants, 9 runs (36 atoms, 48 k-points, spin-polarised): from 16 s (5 steps) to 62 s (7 steps) on 16 vCPUs, summing to 4.4 min."]}}